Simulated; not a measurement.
{"formula": "SrF2", "space_group": "Fm-3m", "property": "the elastic constants, and the bulk, shear and Young's moduli", "method": {"name": "small strains, starting from the crystal as relaxed in rVV10", "program": "VASP 6.6.1", "run_in": "rVV10", "as_run": ["VASP strained the relaxed crystal, in rVV10."], "in_general": "The cell is strained slightly along each independent direction, its atoms are relaxed, and the elastic constants are read from the stresses, in the ground state's own method and magnetic order. The moduli are Hill's means for a dense polycrystal at 0 K. They say how a perfect crystal gives at first, and nothing of when it yields or breaks. Our DFT code, VASP or ABINIT gives the forces and stresses, and our own scripts fit the constants to them. Outside our DFT code they also relax the atoms, and they correct VASP's stress for its cutoff."}, "notes": ["VASP strained the relaxed crystal, in rVV10."], "values": {"bulk_modulus_in_GPa": 73, "shear_modulus_in_GPa": 33, "Young's_modulus_in_GPa": 87}, "structure": {"cell": {"a": 5.825}, "sites": [["Sr", "4a", 0, 0, 0], ["F", "8c", 0.25, 0.25, 0.25]], "relaxed_in": "rVV10", "starting_structure": "a measured one from the Crystallography Open Database"}, "notes_on_the_results": {"notes": ["Elastic constants in GPa (atoms relaxed under strains of about 1%): C₁₁ = 123, C₁₂ = 47.8, C₄₄ = 30.9.", "A polycrystal, by Hill's mean: bulk modulus 72.7 GPa, shear modulus 33.4 GPa, Young's modulus 86.8 GPa, Poisson's ratio 0.30."]}, "run_times": {"this_calculation": ["The learned potential PET-OMat, finite-difference Hessian to precondition DFT's relaxation, 2 runs (3 atoms): 9 s each on 4 vCPUs (AMD EPYC).", "VASP, rVV10 relaxation in a fixed cell for the elastic constants, 2 runs (3 atoms, 7×7×7 k-mesh, 2 steps): 54 to 56 s each on 16 vCPUs.", "Together these used 31 vCPU-minutes."]}}